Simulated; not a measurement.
{"formula": "Zr6PdN", "space_group": "P-1", "property": "relaxed structure and formation energy", "method": {"name": "r²SCAN", "program": "dft", "known_error": "On alloys and other crystals with few anions or none in our tests, it missed measured formation enthalpies by 0.05 eV per atom and volumes by 1.5% on average. Its competing phases and elements may have used any of our builds. Put on one zero, their energies agreed within 0.13 meV per atom in nine of ten, but about one magnetic run in fifty ended in another state."}, "notes": ["A learned potential took the relaxation's first steps, and DFT finished it. No distortion of lower symmetry was looked for, except any that an order of spins or orbitals brings, so the crystal may be unstable against one.", "The hull is built from a list of measured and predicted phases of these elements, in the same method. Most of those were relaxed by a learned potential and then loosely by DFT, which in a few left the potential's cell as it was.", "In our tests the cohesive energies of 22 transition metals missed by 0.4 eV per atom on average, and a compound carries its elements' errors in proportion.", "The states at the Fermi level are averaged over about 0.1 eV.", "A label such as Zr1 counts that element's sites, in the structure's order.", "Our list of phases has no other structure of this formula, so none was compared."], "values": {"formation_energy_eV_per_atom": -0.614, "energy_above_hull_meV_per_atom": 102, "cohesive_energy_eV_per_atom": 5.99, "band_gap_eV": 0.0, "states_at_fermi_level_per_eV_per_atom": 0.86, "unenhanced_sommerfeld_coefficient_mJ_per_K2_per_mol_of_atoms": 2.04, "density_g_per_cm3": 7.04, "volume_Å3_per_atom": 19.7, "magnetic_order": "none", "dimensions_of_bonding": 3, "is_polar": false, "nearest_neighbours_Å": {"Zr–N": 2.2, "Zr–Pd": 2.67}, "neighbours": {"Zr1": "1 N at 2.20 Å, 1 Pd at 2.67 Å and 10 Zr at 2.85 to 3.48 Å", "Zr2": "1 N at 2.23 Å, 1 Pd at 2.86 Å and 11 Zr at 2.91 to 3.53 Å", "Zr3": "1 N at 2.32 Å, 2 Pd at 3.06 and 3.17 Å and 12 Zr at 3.16 to 3.53 Å", "Pd": "8 Zr at 2.67 to 3.17 Å [cube]", "N": "6 Zr (2 at 2.20, 2 at 2.23 and 2 at 2.32 Å) [NZr₆ octahedron]"}, "lowest_mixture_of_other_formulas": [{"formula": "Zr3PdN", "space_group": "Cmcm", "share_of_atoms": 0.625, "formation_energy_eV_per_atom": -1.145, "structure_is_from": "Alexandria"}, {"formula": "Zr", "share_of_atoms": 0.375}], "energy_above_that_mixture_meV_per_atom": 102}, "structure": {"cell": {"a": 5.132, "b": 5.733, "c": 5.888, "alpha": 98.08, "beta": 112.83, "gamma": 90.86}, "sites": [["Zr", "2i", 0.1091, 0.6316, 0.2464], ["Zr", "2i", 0.2666, 0.1785, 0.5222], ["Zr", "2i", 0.4362, 0.7067, 0.8396], ["Pd", "1a", 0, 0, 0], ["N", "1h", 0.5, 0.5, 0.5]], "relaxed_in": "r²SCAN", "before_relaxation": {"source": "a calculated one from the Alexandria database", "space_group": "P-1", "cell": {"a": 5.159, "b": 5.746, "c": 5.905, "alpha": 98.38, "beta": 112.63, "gamma": 91.06}, "sites": [["Zr", "2i", 0.1068, 0.6272, 0.249], ["Zr", "2i", 0.2703, 0.1753, 0.5237], ["Zr", "2i", 0.4364, 0.7068, 0.8418], ["Pd", "1a", 0, 0, 0], ["N", "1h", 0.5, 0.5, 0.5]]}}, "notes_on_the_results": {"notes": ["The formation energy is relative to ω-Zr (lower in r²SCAN than its usual form), fcc Pd (ferromagnetic in r²SCAN, unlike the real metal; the moments lower that metal by about 10 meV per Pd atom) and N₂ molecules.", "No lower state came from starting with parallel or opposed spins."]}, "run_times": {"relaxation_and_ground_state": ["The learned potential PET-MAD, first guess at the structure, which DFT may not use (8 atoms): 14 s on 4 vCPUs (AMD EPYC).", "r²SCAN single point, 3 runs (8 atoms): from 14 s (210 k-points, light settings) to 38 s (64 k-points, spin-polarised) on 4 vCPUs (Intel Xeon), summing to 67 s.", "r²SCAN single point, 12 runs: from 9 s to 30 s (both of those: 8 atoms, 210 k-points, spin-polarised, light settings) on 16 vCPUs, summing to 3.3 min.", "r²SCAN relaxation (8 atoms, 280 k-points, 7 steps): 33 s on 16 vCPUs (Intel Xeon).", "r²SCAN single point with band energies (8 atoms, 336 k-points, bands at 775 k-points): 35 s on 16 vCPUs (Intel Xeon).", "Together these used 77 vCPU-minutes."]}}